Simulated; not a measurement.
{"formula": "HfZr4Ge4", "space_group": "P4_12_12", "property": "electric field gradients and quadrupole couplings", "method": {"name": "r²SCAN", "program": "dft", "known_error": "In our tests on 74 crystals, 83 quadrupole couplings of various elements lay typically 10% from the measured ones, and within 25% four times in five, though small ones can be far off."}, "notes": ["The gradients are for atoms at rest. Vzz is the tensor's principal value of largest size. A coupling is the size of eQVzz/h, for the isotope's tabulated quadrupole moment Q (Stone, IAEA, INDC(NDS)-0833, 2021). A site's number counts its element's sites in the structure's order.", "Spin–orbit coupling is left out, which can move the gradients at and beside Hf. In our tests it moved some heavy elements' by next to nothing, and Bi's in Bi₂Se₃ by over half."], "caution": "Some of these results are doubtful; see the notes after them.", "values": {"sites": {"Hf": {"Vzz_1e21_V_per_m2": 6.09, "asymmetry": 0.37, "isotope": "177Hf", "quadrupole_coupling_size_MHz": 497, "highest_NQR_line_MHz": 105}, "Zr1": {"Vzz_1e21_V_per_m2": 3.28, "asymmetry": 0.66, "isotope": "91Zr", "quadrupole_coupling_size_MHz": 14.0, "highest_NQR_line_MHz": 3.91}, "Zr2": {"Vzz_1e21_V_per_m2": 2.9, "asymmetry": 0.69, "isotope": "91Zr", "quadrupole_coupling_size_MHz": 12.4, "highest_NQR_line_MHz": 3.44}, "Ge1": {"Vzz_1e21_V_per_m2": 9.43, "asymmetry": 0.73, "Vzz_axis": "at 64° to its shortest bond (to Zr)", "isotope": "73Ge", "quadrupole_coupling_size_MHz": 44.7, "highest_NQR_line_MHz": 7.12}, "Ge2": {"Vzz_1e21_V_per_m2": -9.16, "asymmetry": 0.55, "Vzz_axis": "at 37° to its shortest bond (to Zr)", "isotope": "73Ge", "quadrupole_coupling_size_MHz": 43.4, "highest_NQR_line_MHz": 7.05}}}, "structure": {"cell": {"a": 7.238, "c": 13.161}, "sites": [["Hf", "4a", 0.1712, 0.1712, 0], ["Zr", "8b", 0.0006, 0.344, 0.2197], ["Zr", "8b", 0.001, 0.8453, 0.1235], ["Ge", "8b", 0.0377, 0.3024, 0.8176], ["Ge", "8b", 0.1412, 0.8009, 0.9224]], "relaxed_in": "r²SCAN", "starting_structure": "a guess, made by putting other elements into another crystal's structure, and relaxing or resizing it with learned potentials"}, "ground_state": {"method": "r²SCAN", "program": "dft", "energy_above_hull_meV_per_atom": 1, "magnetic_order": "none"}, "notes_on_the_results": {"notes": ["By Löwdin's projections, Ge1's p orbital along the axis of Vzz holds 0.94 electrons, and the two across it 1.10 each on average; Ge2's p orbital along the axis of Vzz holds 1.12 electrons, and the two across it 1.01 each on average. These counts move charge from anions to cations, so they compare only between sites with like neighbours, and to about 0.03 electron. In our tests an imbalance of under 0.2 electron followed the gradient poorly.", "At Hf, Zr1 and Zr2, a coarser mesh of k-points may change the gradient by up to a quarter, or by 0.04 × 10²¹ V/m² where it is small."]}, "run_times": {"this_property": ["r²SCAN single point with electric field gradients, 2 runs (36 atoms): 65 s (72 k-points) and 1.7 min (150 k-points) on 16 vCPUs (Intel Xeon).", "r²SCAN single point (36 atoms, 128 k-points): 1.9 min on 16 vCPUs (Intel Xeon).", "Together these used 75 vCPU-minutes."]}}